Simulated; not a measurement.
{"formula": "Na2BaMg(PO4)2", "space_group": "P-3", "property": "surface energy and band edges", "of": {"face": "(1 0 -1 0)", "termination": "half a plane of BaMg, with O at 0.59 Å beneath it as cut"}, "method": {"name": "r²SCAN on a slab, with HSE06 for the band edges that are marked so", "program": "dft", "known_error": "In our tests on ten faces, ionisation energies were on average 0.4 eV off in HSE06 and 0.8 in r²SCAN, and up to 1.1 and 1.7 too low (MgO), and seven faces' affinities 0.3 and 0.4 eV off on average, and up to 0.9 and 1.2; the surface energy is untested."}, "notes": ["The band edges are the crystal's own, and leave out the face's states in the gap.", "The cut leaves half of one plane on each side, and a face that ends in a whole plane can have very different values.", "The cut breaks 16.3 Ba–O (2.79 to 3.06 Å), 10.8 Na–O (2.39 to 2.92 Å) and 8.1 Mg–O (2.07 Å) bonds per nm², for the two new faces together.", "The slab is bare and stoichiometric. A learned potential (PET-OMat) chose its cut and starting positions, from which r²SCAN relaxed it, with its middle held. A reconstruction may have been missed.", "The remaining notes are on the crystal's structure and ground state.", "The gap in r²SCAN is typically 20 to 30% too narrow, by our tests."], "caution": "Some of these results are doubtful; see the notes after them.", "values": {"surface_energy_J_per_m2": 1.06, "ionisation_energy_eV": 5.07, "electron_affinity_eV": -1.0, "ionisation_energy_hse06_eV": 5.86, "electron_affinity_hse06_eV": -1.23, "filled_surface_states_above_valence_top_eV": 0.13, "tensile_surface_stress_averaged_over_directions_N_per_m": -0.3, "outer_atoms_move_out_from_slab_middle_A": {"Mg": -0.7, "Ba": -0.31}}, "structure": {"cell": {"a": 5.299, "c": 6.966}, "sites": [["Na", "2d", "1/3", "2/3", 0.3203], ["Ba", "1a", 0, 0, 0], ["Mg", "1b", 0, 0, 0.5], ["P", "2d", "1/3", "2/3", 0.7563], ["O", "2d", "1/3", "2/3", 0.9754], ["O", "6g", 0.1282, 0.3565, 0.678]], "relaxed_in": "r²SCAN", "starting_structure": "a measured one from the Crystallography Open Database", "slab": {"atoms": 140, "thickness_A": 22.9, "surface_cell": {"a": 6.97, "b": 10.6, "gamma": 90.0}}}, "ground_state": {"method": "r²SCAN", "program": "dft", "energy_above_hull_meV_per_atom": 0, "magnetic_order": "none"}, "notes_on_the_results": {"notes": ["The slab's lowest empty level lies 1.5 eV below the crystal's conduction band. It isn't counted as a state of the face, since it is bound by under 0.7 eV, if at all, and so probably spreads into the vacuum.", "The gap is wider than any in our tests, so the band edges may be off by more than in those.", "Another cut of this face gives 1.06 J/m²."]}, "run_times": {"this_property": ["The learned potential PET-OMat, first guess at the structure, which DFT may not use (14 atoms): 11 s on 4 vCPUs (AMD EPYC).", "The learned potential PET-OMat, screening and relaxations of candidate slabs, 3 runs (at most 128 atoms): from 2.6 min (1 face) to 13 min (13 faces) on 16 vCPUs (AMD EPYC), summing to 19 min.", "r²SCAN relaxation in a fixed cell, 8 runs (cell with vacuum): from 28 s (56 atoms, 8 k-points, 6 steps) to 1.7 min (140 atoms, 6 k-points, 8 steps) on 16 vCPUs, summing to 6.7 min.", "r²SCAN single point, 14 runs: from 5 s (28 atoms, 36 k-points) to 50 s (140 atoms, 6 k-points, cell with vacuum) on 16 vCPUs (AMD EPYC), summing to 5.1 min.", "r²SCAN single point, 2 runs (14 atoms, 72 k-points): 10 to 11 s each on 4 vCPUs (AMD EPYC).", "r²SCAN single point with band energies, 4 runs (cell with vacuum): from 59 s (70 atoms, 12 k-points, bands at 29 k-points) to 2.0 min (140 atoms, 6 k-points, bands at 17 k-points) on 16 vCPUs (AMD EPYC), summing to 5.5 min.", "r²SCAN single point with band energies, 2 runs (14 atoms, bands at 1 k-point): 7 s (36 k-points) and 7 s (48 k-points) on 4 vCPUs (AMD EPYC).", "HSE06 single point with band energies (14 atoms, 36 k-points, bands at 3 k-points): 14 s on 16 vCPUs (AMD EPYC).", "HSE06 single point, 4 runs (cell with vacuum): from 34 s (42 atoms, 6 k-points) to 1.7 min (56 atoms, 6 k-points) on 16 vCPUs (AMD EPYC), summing to 4.8 min.", "Together these used 11 vCPU-hours.", "These runs were for 4 cuts of its faces together."]}}